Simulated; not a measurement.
{"formula": "Ca2AgZn3Al4", "space_group": "P-4m2", "property": "relaxed structure and formation energy", "method": {"name": "r²SCAN", "program": "dft", "known_error": "On alloys and other crystals with few anions or none in our tests, it missed measured formation enthalpies by 0.05 eV per atom and volumes by 1.5% on average. Its competing phases and elements may have used any of our builds. Put on one zero, their energies agreed within 0.13 meV per atom in nine of ten, but about one magnetic run in fifty ended in another state."}, "notes": ["A learned potential took the relaxation's first steps, and DFT finished it. No distortion of lower symmetry was looked for, except any that an order of spins or orbitals brings, so the crystal may be unstable against one.", "The hull is built from a list of measured and predicted phases of these elements, in the same method. Most of those were relaxed by a learned potential and then loosely by DFT, which in a few left the potential's cell as it was.", "In our tests the cohesive energies of 22 transition metals missed by 0.4 eV per atom on average, and a compound carries its elements' errors in proportion.", "The states at the Fermi level are averaged over about 0.1 eV.", "A label such as Zn1 counts that element's sites, in the structure's order.", "The formation energy is relative to fcc Ca, fcc Ag, hcp Zn and fcc Al.", "Our list of phases has no other structure of this formula, so none was compared."], "values": {"formation_energy_eV_per_atom": -0.28, "energy_above_hull_meV_per_atom": 49, "cohesive_energy_eV_per_atom": 2.86, "band_gap_eV": 0.0, "states_at_fermi_level_per_eV_per_atom": 0.36, "unenhanced_sommerfeld_coefficient_mJ_per_K2_per_mol_of_atoms": 0.85, "density_g_per_cm3": 4.18, "volume_Å3_per_atom": 19.53, "magnetic_order": "none", "dimensions_of_bonding": 3, "is_polar": false, "nearest_neighbours_Å": {"Zn–Al": 2.5, "Ag–Al": 2.58, "Ca–Zn": 3.21}, "neighbours": {"Ca": "6 Zn (4 at 3.21 and 2 at 3.49 Å), 8 Al (4 at 3.24 and 4 at 3.46 Å) and 2 Ag at 3.49 Å", "Ag": "4 Al at 2.58 Å, 4 Zn at 2.97 Å and 4 Ca at 3.49 Å [distorted cuboctahedron]", "Zn1": "4 Al at 2.58 Å, 4 Ag at 2.97 Å and 4 Ca at 3.49 Å [distorted cuboctahedron]", "Zn2": "5 Al (1 at 2.50 and 4 at 2.60 Å) and 4 Ca at 3.21 Å", "Al1 and Al2": "4 Zn at 2.60 Å, 4 Al at 2.97 Å and 4 Ca at 3.46 Å [distorted cuboctahedron]", "Al3": "3 Zn (1 at 2.50 and 2 at 2.58 Å), 2 Ag at 2.58 Å and 4 Ca at 3.24 Å"}, "lowest_mixture_of_other_formulas": [{"formula": "CaZn2Al2", "space_group": "I4/mmm", "share_of_atoms": 0.75, "formation_energy_eV_per_atom": -0.338, "structure_is_from": "the Materials Project"}, {"formula": "CaAg2Al3", "space_group": "P6/mmm", "share_of_atoms": 0.15, "formation_energy_eV_per_atom": -0.302, "structure_is_from": "Alexandria"}, {"formula": "Ca2Ag3Al", "space_group": "P6_3/mmc", "share_of_atoms": 0.05, "formation_energy_eV_per_atom": -0.317, "structure_is_from": "Alexandria"}, {"formula": "CaAg3Al2", "space_group": "Cmmm", "share_of_atoms": 0.05, "formation_energy_eV_per_atom": -0.275, "structure_is_by_analogy": true}], "energy_above_that_mixture_meV_per_atom": 49}, "structure": {"cell": {"a": 4.202, "c": 11.061}, "sites": [["Ca", "2g", 0, 0.5, 0.2517], ["Ag", "1a", 0, 0, 0], ["Zn", "1b", 0.5, 0.5, 0], ["Zn", "2g", 0, 0.5, 0.6378], ["Al", "1c", 0.5, 0.5, 0.5], ["Al", "1d", 0, 0, 0.5], ["Al", "2g", 0, 0.5, 0.864]], "relaxed_in": "r²SCAN", "before_relaxation": {"source": "a calculated one from the Alexandria database", "space_group": "P-4m2", "cell": {"a": 4.207, "c": 11.297}, "sites": [["Ca", "2g", 0, 0.5, 0.2523], ["Ag", "1a", 0, 0, 0], ["Zn", "1b", 0.5, 0.5, 0], ["Zn", "2g", 0, 0.5, 0.6387], ["Al", "1c", 0.5, 0.5, 0.5], ["Al", "1d", 0, 0, 0.5], ["Al", "2g", 0, 0.5, 0.862]]}}, "notes_on_the_results": {"notes": ["No lower state came from starting with parallel spins."]}, "run_times": {"relaxation_and_ground_state": ["The learned potential PET-MAD, first guess at the structure, which DFT may not use (10 atoms): 14 s on 4 vCPUs (Intel Xeon).", "r²SCAN single point, 5 runs (10 atoms): from 10 s (196 k-points, light settings) to 18 s (432 k-points) on 4 vCPUs (AMD EPYC), summing to 73 s.", "r²SCAN relaxation (10 atoms, 196 k-points, 5 steps): 17 s on 4 vCPUs (AMD EPYC).", "r²SCAN relaxation (10 atoms, 432 k-points, 4 steps): 11 s on 16 vCPUs (AMD EPYC).", "r²SCAN single point with band energies (10 atoms, 256 k-points, bands at 115 k-points): 13 s on 16 vCPUs (AMD EPYC).", "Together these used 13 vCPU-minutes."]}}